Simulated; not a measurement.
{"formula": "HfTiO4", "space_group": "P2_12_12", "property": "band gap under pressure", "method": {"name": "r²SCAN, from cells of slightly less and more volume with the shape and atoms relaxed, at 0 K", "program": "dft", "known_error": "In our tests of r²SCAN on nine mostly stiff crystals without moments, the gap's dE/d ln V was on average 1.0 eV from the measured one and its dE/dP 7 meV per GPa, though a soft crystal's error per GPa can be many times that."}, "notes": ["The slopes leave out spin–orbit coupling, which can change them.", "The remaining notes are on the crystal's structure and ground state.", "In a wide-gap oxide of Ti, V, Nb, Ta, Mo or W, the gap in r²SCAN is typically 0 to 15% below the measured edge of absorption, by our tests."], "structure": {"cell": {"a": 4.707, "b": 5.083, "c": 5.635}, "sites": [["Hf", "2a", 0, 0, 0.0805], ["Ti", "2b", 0, 0.5, 0.4276], ["O", "4c", 0.2192, 0.3393, 0.147], ["O", "4c", 0.2358, 0.8246, 0.3748]], "relaxed_in": "r²SCAN", "starting_structure": "a calculated one from the Materials Project"}, "values": {"gap_slope_with_pressure_meV_per_GPa": 20.9, "gap_slope_with_log_volume_eV": -4.58, "least_direct_gap_slope_with_log_volume_eV": -4.58, "hydrostatic_bulk_modulus_GPa": 219}, "measured": ["Measured on HfTiO4 (columbite-type (alpha-PbO2), disordered cations, Pbcn): bulk modulus 147 GPa (ceramic, 300 K, high-pressure x-ray diffraction)."], "ground_state": {"method": "r²SCAN", "program": "dft", "energy_above_hull_meV_per_atom": 44, "band_gap_eV": 3.1, "band_gap_with_spin_orbit_eV": 3.1, "magnetic_order": "none"}, "notes_on_the_results": {"notes": ["With 2% less and more volume (steps of 0.02 in ln V), and the shape and atoms relaxed, the pressure changes by +4.52 and −4.22 GPa, which is a bulk modulus of 219 GPa. Each 1% of volume changes a by 0.27%, b by 0.33% and c by 0.40%.", "The r²SCAN gap changes by +88 meV when squeezed and by −95 meV when stretched, so dE/d ln V is −4.58 eV and dE/dP is 20.9 meV per GPa.", "The gap stays direct, so the least direct gap has nearly the same slope.", "The remaining notes are on the crystal's structure and ground state.", "Another structure of this formula, one from the Materials Project in space group P1, lies 15 meV per atom below the crystal."]}, "run_times": {"this_property": ["r²SCAN relaxation in a fixed cell, 6 runs (12 atoms, 300 k-points): from 12 s (2 steps) to 30 s (6 steps) on 16 vCPUs (AMD EPYC), summing to 2.1 min.", "r²SCAN single point with band energies, 3 runs (12 atoms, 72 k-points): from 17 s (bands at 66 k-points) to 19 s (bands at 72 k-points) on 4 vCPUs (AMD EPYC), summing to 54 s.", "Together these used 37 vCPU-minutes."]}}